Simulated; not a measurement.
{"formula": "Sc4NiPt2Zn", "space_group": "R-3m", "property": "optical response and colour of a metal", "method": {"name": "r²SCAN", "program": "dft", "known_error": "In our tests on 21 metals, its reflectance near 633 nm missed the measured one by 4 percentage points in the median, but by 19 to 28 in copper, TiN and AuAl₂, and in an earlier test by 38 in VN."}, "notes": ["The spectrum is that of independent particles, without local fields or spin–orbit coupling. The free electrons' damping isn't calculated, but taken as 0.1 eV. The transitions between bands are smeared by 0.1 eV, and their lifetimes, which would smooth peaks and dips, are left out.", "A reflectance is a flat surface's at normal incidence, and the colour is that of its mirror reflection in daylight. They and ε are means over polarisations. The film is free-standing and has that mean ε, and the sunlight is AM1.5G. The sphere is far smaller than the wavelength, and a value for a range is a mean over photon energy. The dip is the lowest clear local minimum from 390 to 750 nm, and its place is only rough.", "The lowest plasmon is taken as the first energy at which ε₁ rises through zero with an ε₂ under 2, or under 5 if that zero is sharp. The strongest peak of energy loss can lie far higher. Over 8 eV ε₁ often grazes zero, so the plasmon can be many eV wide, and another zero could have counted. Its energy hasn't been tested against measurement."], "structure": {"cell": {"a": 4.611, "c": 22.598}, "sites": [["Sc", "6c", 0, 0, 0.1216], ["Sc", "6c", 0, 0, 0.372], ["Ni", "3a", 0, 0, 0], ["Pt", "6c", 0, 0, 0.249], ["Zn", "3b", 0, 0, 0.5]], "relaxed_in": "r²SCAN", "starting_structure": "a calculated one from the Alexandria database"}, "values": {"unscreened_plasma_energy_of_free_electrons_eV": 4.93, "least_unscreened_plasma_energy_over_polarisations_eV": 4.74, "polarisation_of_plasmon_and_onset": "none, as they are those of the mean ε", "lowest_plasmon_eV": 13.01, "interband_onset_eV": null, "reflectance_percent": {"450 nm": 29, "550 nm": 33, "633 nm": 45, "650 nm": 48}, "permittivity_at_633_nm": {"ε1": -2.3, "ε2": 7.0}, "dip_in_reflectance": {"wavelength_nm": 430, "reflectance_percent": 27}, "interband_ε2": {"0.5 eV": 71, "0.75 eV": 34, "1 eV": 18, "1.25 eV": 10, "1.5 eV": 7.6, "2 eV": 6.7, "3 eV": 6.7, "5 eV": 12}, "plasmonic_quality_−ε1/ε2_at_633_nm": 0.32, "colour_CIELAB": {"L*": 66, "a*": 6, "b*": 9, "C*": 11}, "sunlight_absorbed_by_an_opaque_piece_percent": 41, "daylight_through_a_10_nm_film_percent": 52, "width_of_hyperbolic_range_eV": 0.0, "absorption_of_a_small_sphere_in_water_um2_per_um3": {"400 to 700 nm": 24, "700 to 1350 nm": 8.4}, "mean_interband_ε2_from_800_to_2500_nm": 24}, "ground_state": {"method": "r²SCAN", "program": "dft", "energy_above_hull_meV_per_atom": 11, "magnetic_order": "none"}, "notes_on_the_results": {"notes": ["The free electrons' plasma energy is 4.93 eV (5.0 across c and 4.7 along c). The mean ε₁ first rises through zero at 2.19 eV, but with an ε₂ of 6.6 that is too damped to count as a plasmon. The lowest zero that is sharp, or has little loss, is the plasmon at 13.01 eV.", "Up to 8 eV, the mean ε₂ of the transitions between bands has a local peak of 13 at 4.7 eV. It is already over 1 at 0.3 eV, the lowest energy that is looked at, so no onset is given. A clear window, in which it stays under 1 just above the plasmon, is looked for only where the plasmon lies under 5 eV.", "Between 0.5 and 5 eV, a small sphere of it in water absorbs with its most prominent peak at 1.93 eV, where its cross-section for each volume is 29 μm² per μm³ and ε is −2.7 + 6.7i for the polarisation that absorbs most. By 5 eV that cross-section has risen further, to 42. The sphere's plasmon needs ε₁ near −3.5 and a small ε₂.", "From 4.88 eV to 5.05 eV, ε₁ is negative for one polarisation and positive for another. But to count as hyperbolic it has to be larger in size than ε₂ in both, and no such range is 0.05 eV wide. Within that stretch it comes nearest at 4.94 eV, where ε is 0.32 + 12i across c and −0.36 + 12i along c."]}, "run_times": {"this_property": ["r²SCAN single point with independent-particle optics (8 atoms, 500 k-points, 133 bands, k·p interpolation between the k-points): 68 s on 4 vCPUs (AMD EPYC)."]}}